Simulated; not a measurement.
{"formula": "Sc2Hf2Ir3", "space_group": "R-3m", "property": "relaxed structure and formation energy", "method": {"name": "r²SCAN", "program": "dft", "known_error": "On alloys and other crystals with few anions or none in our tests, it missed measured formation enthalpies by 0.05 eV per atom and volumes by 1.5% on average. Its competing phases and elements may have used any of our builds. Put on one zero, their energies agreed within 0.13 meV per atom in nine of ten, but about one magnetic run in fifty ended in another state."}, "notes": ["A learned potential took the relaxation's first steps, and DFT finished it. No distortion of lower symmetry was looked for, except any that an order of spins or orbitals brings, so the crystal may be unstable against one.", "The values with spin–orbit coupling rest on a further run, with no atom moved. All the others leave it out.", "The hull is built from a list of measured and predicted phases of these elements, in the same method. Most of those were relaxed by a learned potential and then loosely by DFT, which in a few left the potential's cell as it was.", "In our tests the cohesive energies of 22 transition metals missed by 0.4 eV per atom on average, and a compound carries its elements' errors in proportion.", "The states at the Fermi level are averaged over about 0.1 eV.", "A label such as Ir1 counts that element's sites, in the structure's order.", "The formation energy is relative to hcp Sc (ferromagnetic in r²SCAN, unlike the real metal; the moments lower that metal by about 40 meV per Sc atom), hcp Hf and fcc Ir.", "Our list of phases has no other structure of this formula, so none was compared."], "values": {"formation_energy_eV_per_atom": -1.031, "energy_above_hull_meV_per_atom": 0, "cohesive_energy_eV_per_atom": 7.05, "band_gap_eV": 0.0, "states_at_fermi_level_per_eV_per_atom": 0.31, "unenhanced_sommerfeld_coefficient_mJ_per_K2_per_mol_of_atoms": 0.73, "density_g_per_cm3": 12.78, "volume_Å3_per_atom": 18.99, "magnetic_order": "none", "formation_energy_with_spin_orbit_eV_per_atom": -1.03, "band_gap_with_spin_orbit_eV": 0.0, "states_at_fermi_level_with_spin_orbit_per_eV_per_atom": 0.31, "dimensions_of_bonding": 3, "is_polar": false, "nearest_neighbours_Å": {"Hf–Ir": 2.72, "Sc–Ir": 2.8}, "neighbours": {"Sc": "5 Ir (1 at 2.80, 3 at 2.85 and 1 at 2.88 Å), 3 Sc at 3.12 Å and 3 Hf at 3.21 Å", "Hf": "7 Ir (3 at 2.72, 1 at 2.80 and 3 at 2.81 Å), 3 Sc at 3.21 Å and 3 Hf at 3.33 Å", "Ir1": "6 Hf at 2.81 Å, 2 Sc at 2.88 Å and 6 Ir at 3.16 Å", "Ir2": "4 Hf (3 at 2.72 and 1 at 2.80 Å), 4 Sc (1 at 2.80 and 3 at 2.85 Å) and 3 Ir at 3.16 Å"}, "lowest_mixture_of_other_formulas": [{"formula": "ScHfIr", "space_group": "Pnma", "share_of_atoms": 0.429, "formation_energy_eV_per_atom": -0.871, "structure_is_by_analogy": true}, {"formula": "HfIr", "space_group": "Cmcm", "share_of_atoms": 0.286, "formation_energy_eV_per_atom": -1.053, "structure_is_by_analogy": true}, {"formula": "ScIr", "space_group": "Pm-3m", "share_of_atoms": 0.286, "formation_energy_eV_per_atom": -1.122, "structure_is_from": "the Materials Project"}], "energy_above_that_mixture_meV_per_atom": -37}, "structure": {"cell": {"a": 4.538, "c": 22.363}, "sites": [["Sc", "6c", 0, 0, 0.1289], ["Hf", "6c", 0, 0, 0.3792], ["Ir", "3a", 0, 0, 0], ["Ir", "6c", 0, 0, 0.254]], "relaxed_in": "r²SCAN", "before_relaxation": {"source": "a calculated one from the Alexandria database", "space_group": "R-3m", "cell": {"a": 4.561, "c": 22.394}, "sites": [["Sc", "6c", 0, 0, 0.129], ["Hf", "6c", 0, 0, 0.3793], ["Ir", "3a", 0, 0, 0], ["Ir", "6c", 0, 0, 0.2541]]}}, "notes_on_the_results": {"notes": ["The relaxed crystal is itself among the listed phases, one from Alexandria.", "No lower state came from starting with parallel spins."]}, "run_times": {"relaxation_and_ground_state": ["The learned potential PET-MAD, first guess at the structure, which DFT may not use (7 atoms): 27 s on 4 vCPUs (AMD EPYC).", "r²SCAN single point, 5 runs (7 atoms): from 8 s (256 k-points, light settings) to 25 s (864 k-points) on 4 vCPUs (Intel Xeon), summing to 69 s.", "r²SCAN relaxation (7 atoms, 256 k-points, 5 steps): 23 s on 4 vCPUs (Intel Xeon).", "r²SCAN single point with band energies (7 atoms, 392 k-points, bands at 180 k-points): 34 s on 4 vCPUs (Intel Xeon).", "r²SCAN single point with density of states (7 atoms, 196 k-points, 1,568-point k-mesh for the density of states): 27 s on 4 vCPUs (Intel Xeon).", "r²SCAN+SOC single point with density of states (7 atoms, 196 k-points, 1,568-point k-mesh for the density of states): 41 s on 16 vCPUs (Intel Xeon).", "Together these used 23 vCPU-minutes."]}}